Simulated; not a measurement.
{"formula": "Eu2MgTaO6", "space_group": "P2_1/c", "property": "magnetic ground state among collinear orders", "method": {"name": "r²SCAN", "program": "dft", "known_error": "On compounds whose moments are Eu's in our tests, it told rightly whether a magnet has a net moment or is an antiferromagnet in 40 of 65, gave a net moment to 25 of the 51 antiferromagnets, and gave moments to all 6 that have no magnetic order. Its competing phases and elements may have used any of our builds. Put on one zero, their energies agreed within 0.13 meV per atom in nine of ten, but about one magnetic run in fifty ended in another state."}, "notes": ["The moments are spins alone, and a site's is that within a sphere whose radius is about 0.4 of its atom's shortest bond.", "The values with spin–orbit coupling rest on a further run, with no atom moved and the spins started along c. All the others leave it out.", "The polarisation is averaged over about 0.1 eV.", "r²SCAN can make the volume of a compound of divalent Eu 5% too small. It also binds trivalent Eu too weakly, by about 0.6 eV for each Eu atom beyond its usual error, in our test against measurement.", "r²SCAN can choose the wrong magnetic order in a metal."], "caution": "Some of these results are doubtful; see the notes after them.", "structure": {"cell": {"a": 5.542, "b": 5.653, "c": 9.628, "beta": 125.01}, "sites": [["Eu", "4e", 0.2403, 0.0443, 0.7486], ["Mg", "2a", 0, 0, 0], ["Ta", "2d", 0.5, 0, 0.5], ["O", "4e", 0.1694, 0.1996, 0.4581], ["O", "4e", 0.2563, 0.7126, 0.4544], ["O", "4e", 0.3397, 0.025, 0.2556]], "relaxed_in": "r²SCAN", "starting_structure": "a guess, made by putting other elements into another crystal's structure, and relaxing or resizing it with learned potentials"}, "values": {"magnetic_order": "ferromagnetic", "kind_of_order_is_decided_in_this_method": false, "net_moment_μB_per_formula_unit": 13.0, "magnetisation_T": 1.23, "site_moments_μB": {"Eu": 6.34}, "spin_polarisation_at_fermi_level_percent": 100, "whole_band_gap_of_the_insulating_spin_eV": 4.93, "with_spin_orbit": {"sizes_of_spin_moments_μB": {"Eu": 6.31}, "net_spin_moment_μB_per_formula_unit": 12.96}, "without_it_on_the_same_k_points": {"sizes_of_spin_moments_μB": {"Eu": 6.34}, "net_spin_moment_μB_per_formula_unit": 13.0}, "list_of_orders": [{"order": "parallel spins", "energy_meV_per_magnetic_atom": 0}, {"order": "spins opposed in none of the Eu–Eu pairs at 3.89 Å, half at 3.95 Å and half at 5.35 Å", "energy_meV_per_magnetic_atom": 2.1}, {"order": "spins opposed in half of the Eu–Eu pairs at 3.89 Å, half at 3.95 Å and half at 5.35 Å", "energy_meV_per_magnetic_atom": 3.3}, {"order": "spins opposed in half of the Eu–Eu pairs at 3.89 Å, none at 3.95 Å and half at 5.35 Å", "energy_meV_per_magnetic_atom": 4.0}, {"order": "spins opposed in none of the Eu–Eu pairs at 3.89 Å, all at 3.95 Å and all at 5.35 Å", "energy_meV_per_magnetic_atom": 4.2}]}, "ground_state": {"method": "r²SCAN", "program": "dft", "energy_above_hull_meV_per_atom": 0}, "notes_on_the_results": {"notes": ["By their coarse meshes of k-points, the list's energies can be several meV off.", "Its Eu has a moment of about 6 μB, which marks it as trivalent, or nearly so. The real trivalent ion has no moment in its ground state, since its orbital moment, which is left out here, cancels its spin. r²SCAN also puts its one empty majority-spin 4f level at or just above the Fermi level, which closes any real gap or makes it far too narrow.", "The magnetic order is undecided, since the lowest states are too close to rank with confidence. One of them has opposed spins and no net moment, and the values are for another. The pairs that O bridges at over 140° are Eu–O–Eu at 5.35 Å (159 to 160°).", "This is the lowest state found from 14 collinear starts. The list's distances and energies, per Eu, are from rougher runs with fewer k-points, on the structure relaxed from parallel spins. With the full k-points, and relaxed only where that promised a gain, the best other state lies 2.1 meV per Eu higher. The list leaves out further states, from +4.1 up.", "It is a half-metal, with its gap in the minority spin. r²SCAN puts europium's filled 4f states too high, which often closes a gap, and then makes its magnetic order and spin polarisation unreliable. In that functional the crystal's electrons nearly fill whole bands, so the real one may well be a semiconductor."]}}